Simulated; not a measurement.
{"formula": "CdGeP2", "space_group": "I-42d", "property": "relaxed structure and ground state", "method": {"name": "optB86b-vdW", "program": "VASP 6.6.1", "in_general": "The crystal is relaxed with density functional theory in VASP, a plane-wave PAW code, using optB86b-vdW, a nonlocal van der Waals functional, with spin. DFT starts from a learned potential's guess (PET-MAD or PET-OMat) where that lies near the starting structure, and from the starting structure too where the guess goes far. A few collinear magnetic orders are tried wherever a moment survives, and the relaxation keeps the starting symmetry unless such an order lowers it. All this is at 0 K, for perfectly ordered crystals, without zero-point energy, spin–orbit coupling or a Hubbard U. VASP gives the energies, forces and stresses, and our own optimiser moves the atoms and the cell, with the stress corrected for the finite cutoff."}, "structure": {"cell": {"a": 5.765, "c": 10.88}, "sites": [["Cd", "4a", 0, 0, 0], ["Ge", "4b", 0, 0, 0.5], ["P", "8d", 0.2808, 0.25, 0.125]], "relaxed_in": "optB86b-vdW", "starting_structure": "a measured one from the Crystallography Open Database", "before_relaxation": {"space_group": "I-42d", "cell": {"a": 5.738, "c": 10.765}, "sites": [["Cd", "4a", 0, 0, 0], ["Ge", "4b", 0, 0, 0.5], ["P", "8d", 0.2839, 0.25, 0.125]]}}, "values": {"volume_Å3_per_atom": 22.6, "density_g_per_cm3": 4.54, "formation_energy_eV_per_atom": -0.094, "band_gap_eV": 0.7, "least_direct_gap_eV": 0.7, "magnetic_order": "none"}, "measured": ["Measured at an unlisted temperature: a = 5.738 Å and c = 10.765 Å (Zeitschrift für Kristallographie 155, 319, 1981; COD 8103559). The relaxed volume is 2.0% larger. In the measured cell, the relaxed fractional coordinates put every atom within 0.02 Å of its measured place."], "notes_on_the_results": {"notes": ["Relaxed CdGeP₂: space group I-42d, 8 atoms in the primitive cell, 22.60 Å³ per atom, 4.54 g/cm³", "Neighbours: Cd has 4 P at 2.56 Å [CdP₄ tetrahedron, angles 106 to 116°]. Ge has 4 P at 2.35 Å [GeP₄ tetrahedron]. P has 2 Ge at 2.35 Å and 2 Cd at 2.56 Å. The shortest Cd–Cd distance is 3.96 Å, Cd–Ge 3.96 Å and Ge–Ge 3.96 Å.", "Formation energy: −0.094 eV per atom, from hcp Cd (space group P6_3/mmc), Ge (space group Fd-3m) and black P (space group Cmce; measured enthalpies start from red P or else from white P, which lies higher).", "Magnetism: no moments survive from a start with parallel spins.", "Band gap (optB86b-vdW): 0.70 eV, direct, at Γ."]}, "run_times": {"this_calculation": ["VASP, optB86b-vdW single point, 3 runs (8 atoms): from 36 s (32 k-points, spin-polarised, light settings) to 53 s (128 k-points) on 16 vCPUs, summing to 2.1 min.", "The learned potential PET-OMat, finite-difference Hessian to precondition DFT's relaxation (8 atoms): 9 s on 4 vCPUs (AMD EPYC).", "VASP, optB86b-vdW relaxation (8 atoms, 75 k-points, 3 steps): 91 s on 16 vCPUs (AMD EPYC).", "VASP, optB86b-vdW single point with band energies (8 atoms, 5×5×5 k-mesh, bands at 73 k-points): 79 s on 16 vCPUs (AMD EPYC).", "Together these used 80 vCPU-minutes."]}}